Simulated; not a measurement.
{"formula": "Ga2SnO4", "space_group": "Ama2", "property": "lattice thermal conductivity", "of": {"temperature_K": 600}, "method": {"name": "the phonons' Boltzmann equation by relaxation times, with three-phonon and isotope scattering, and wave-like tunnelling between branches, on forces from r²SCAN", "program": "The DFT code and phono3py 4.13, with our own scripts for the force constants", "known_error": "In our tests near 300 K, some in PBEsol, crystals that were too anharmonic for this method or had imaginary modes came out at 0.3 to 4 times the measured value."}, "notes": ["The crystal is taken as perfectly ordered, and any mixing of its elements on one kind of site, as in a solid solution, would usually lower the conductivity, and greatly if their masses differ widely.", "Wavevectors q are in the reciprocal axes of the conventional cell.", "The values leave out spin–orbit coupling.", "The remaining notes are on the crystal's structure and ground state.", "The gap in r²SCAN is typically 20 to 30% too narrow, by our tests."], "caution": "Some of these results are doubtful; see the notes after them.", "structure": {"cell": {"a": 8.456, "b": 9.568, "c": 5.162}, "sites": [["Ga", "8c", 0.0514, 0.1704, 0], ["Sn", "4b", 0.25, 0.0469, 0.4752], ["O", "4a", 0, 0, 0.1324], ["O", "4b", 0.25, 0.1855, 0.158], ["O", "8c", 0.07, 0.1895, 0.647]], "relaxed_in": "r²SCAN", "starting_structure": "a calculated one, made by putting other elements into a structure from the Materials Project or the Crystallography Open Database and relaxing it with the learned potential PET-OMat"}, "values": {"conductivity_W_per_m_K": null}, "ground_state": {"method": "r²SCAN", "program": "dft", "energy_above_hull_meV_per_atom": 69, "magnetic_order": "none"}, "notes_on_the_results": {"notes": ["The conductivity isn't settled, since the fitted force constants give imaginary phonons, among them a long sound wave of 12i cm⁻¹ at q = (0, 0, 1/7) (in the Brillouin zone of Ama2), moving the atoms mostly along b, with 41% of its kinetic energy on Sn, 39% on Ga and 20% on O, so the crystal may be unstable at 0 K in this method, though the error from the fit or the k-points can be as large in a soft mode.", "With the imaginary modes simply left out, phono3py gives 1.5 W/(m K) at 600 K, as a mean over directions, with principal values from 1.4 to 1.6. That is by relaxation times and tunnelling, and without four-phonon scattering. It may be far off, and counts as no value. In our test in DFT, five real crystals with modes of up to 110i cm⁻¹ came out at 0.3 to 1.9 times their measured conductivities.", "A separate calculation of its harmonic spectrum, by frozen waves, found no imaginary mode at its own wavevectors."]}, "run_times": {"this_property": ["Drawing of randomly displaced supercells: 2 s on 4 vCPUs (AMD EPYC).", "r²SCAN single point, 82 runs: from 8 s (70 atoms, 4 k-points) to 19 s (70 atoms, 6 k-points) on 16 vCPUs (AMD EPYC), summing to 18 min.", "r²SCAN single point, 22 runs: from 15 s (42 atoms, 6 k-points) to 25 s (70 atoms, 3 k-points) on 4 vCPUs (AMD EPYC), summing to 7.4 min.", "r²SCAN DFPT permittivity and Born charges with their ground state (14 atoms, 48 k-points, further k-points of its own for the field's response): 14 s on 16 vCPUs (AMD EPYC).", "phono3py, harmonic phonons, after a fit of force constants to given forces (14 atoms, 630 q-points): 89 s on 16 vCPUs (AMD EPYC).", "phono3py, phonon Boltzmann transport by relaxation times with three-phonon scattering, after a fit of force constants to given forces (14 atoms, 630 q-points): 3.6 min on 16 vCPUs (AMD EPYC).", "Together these used 6.7 vCPU-hours."]}}